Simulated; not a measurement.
{"formula": "SrLa4Au5", "space_group": "P4/mmm", "property": "orbital make-up of the electronic states", "method": {"name": "r²SCAN, with Löwdin's projections of the states", "program": "our DFT code", "known_error": "In our tests on 61 crystals, our DFT code and VASP agreed within 0.05 eV on a centre and 1 point on a share nine times in ten, but another choice of orbitals often changes a share by 10 to 60% of itself, and typically moves a centre by 0.1 eV, or by 0.3 for an early metal's d and 0.7 for a metal's p."}, "notes": ["Our DFT code projects the states on free atoms' orbitals, made orthogonal by Löwdin's method, and our own script averages over energy, so counts and shares are approximate.", "A shell's centre is the mean energy of the middle 80% of its filled states, over all its element's atoms, and its marks are the means around their 10% and 90% points. Its count includes its share of the bonds, so a formally empty shell has one too.", "Energies are from the Fermi level, and states are counted down to −12 eV, or −17 for La 5d. A shell may have gaps between its marks, so its centre is a mean and needn't be a level. Weight in a distant band can pull a mark far out, and the centre too.", "Densities of states are of both spins, and are converged to about 5%, except beside narrow peaks and in dips. Those at the Fermi level are averaged over about 0.1 eV, so beside a steep edge they take in its tail.", "The rest of the states lies in shells that aren't named, such as most elements' outer s, or in no orbital, as between the atoms. Most metals' empty p shells aren't projected on, so their neighbours' counts and shares take in part of that weight.", "The empty d shell of Sr is projected on for the shares, and not for the counts.", "The d shells of Sr and La are wide enough to take in part of the neighbours' states, so their weight in the filled states and at the Fermi level can be too high.", "The f shell of La is empty in the free atom, so its count is mixed in from other states, and its weight in the filled states and at the Fermi level depends much on the projection.", "These states are calculated without spin–orbit coupling, which would split Au 5d."], "structure": {"cell": {"a": 3.774, "c": 19.04}, "sites": [["Sr", "1a", 0, 0, 0], ["La", "2g", 0, 0, 0.2011], ["La", "2g", 0, 0, 0.4006], ["Au", "1d", 0.5, 0.5, 0.5], ["Au", "2h", 0.5, 0.5, 0.1101], ["Au", "2h", 0.5, 0.5, 0.3012]], "relaxed_in": "r²SCAN", "starting_structure": "a calculated one from the Alexandria database"}, "values": {"filled_shells": {"La 5d": {"electrons_per_atom": 2.2, "centre_eV": -2.42, "lower_mark_eV": -5.3, "upper_mark_eV": -0.2}, "La 4f": {"electrons_per_atom": 0.2, "centre_eV": -2.14, "lower_mark_eV": -5.0, "upper_mark_eV": -0.1}, "Au 5d": {"electrons_per_atom": 9.6, "centre_eV": -4.8, "lower_mark_eV": -5.3, "upper_mark_eV": -4.1}}, "states_at_the_fermi_level_per_eV_per_atom": 0.72, "mean_states_per_eV_per_atom_in_ranges_from_the_fermi_level": {"−1.5 to 0 eV": 0.56, "−0.3 to 0 eV": 0.77, "0 to 0.3 eV": 0.78, "0 to 1.5 eV": 1.16}, "shares_at_the_fermi_level_percent": {"La 5d": 52, "Sr 4d": 8, "La 4f": 7, "Au 5d": 6, "the rest": 27}, "states_at_the_fermi_level_per_eV_per_atom_of_its_element": {"Sr 4d": 0.57, "La 5d": 0.93, "La 4f": 0.13, "Au 5d": 0.091}}, "ground_state": {"method": "r²SCAN", "program": "our DFT code", "energy_above_hull_meV_per_atom": 55, "magnetic_order": "none"}, "notes_on_the_results": {"notes": ["Within 1.5 eV of the Fermi level the density of states, per eV and atom and averaged over about 0.1 eV, is highest (2.59) at the upper end of that range. Within 1.5 eV of the Fermi level it is lowest (0.20) at the lower end of that range."]}, "run_times": {"this_property": ["Our DFT code, r²SCAN single point with density of states, 2 runs (10 atoms, 300 k-points, 1,156-point k-mesh for the density of states): 26 to 27 s each on 16 vCPUs (AMD EPYC).", "Of these, the runs added for the analysis of the shells (methods run: r²SCAN) used 6.9 vCPU-minutes.", "Of these, the runs added for the analysis of the Fermi level (methods run: r²SCAN) used 7.2 vCPU-minutes.", "A calculation may also rest on runs that weren't added for it."]}}